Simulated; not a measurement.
{"series": "Capture at the (+4/+3) level of Sb on an anion's site, in several hosts", "what_changes": "the host", "about": "These values are gathered from the members' own records, and the series may have further members that aren't given here. A pair of members is compared in the methods that have both. The methods disagree on it if two put it in opposite orders, each by more than any stated margin, and it's otherwise too close to tell if one is within that margin. Signs are counted likewise. A percentage is null where the mean size is within the margin. Agreement between methods doesn't show that they're right.", "quantities": [{"quantity": "the level above the valence band, in eV", "methods_and_checks": ["DFT, in supercells of 120 to 224 sites, with the screened hybrid HSE06, r²SCAN with 1/ε∞ of exact exchange (DD-r²SCAN), the middle-range hybrid HISS and plain r²SCAN. Each has its own band edges and its own curves, along the line between the two charges' minima. A small v is a vacancy. HSE06's levels passed their lab check, missing 55 measured ones, mostly in Si, Ge and GaN, by 0.13 eV on average (10% of the gap), while HISS's and r²SCAN's failed it. HSE06's differences within a host missed by 0.14 eV, nearly their own mean size, its only three in oxides were about 0.4 eV too shallow, and no gate oxide or silicon nitride was checked."], "members": [{"member": "Sb_N in wurtzite AlN", "note": "+4 is never the stable charge. Its own record has further notes. It's outside the gap in r²SCAN.", "HSE06": 0.53, "DD-r²SCAN": 0.84, "HISS": 0.84, "r²SCAN": -0.14}, {"member": "Sb_N in β-Si₃N₄", "note": "It lies on site 2 of N's 2 kinds (3 Si at a mean 1.74 Å in the crystal). Its own record has further notes. In Sb_N(+4), Sb has left its site. In Sb_N(+3), Sb has left its site. It's outside the gap in r²SCAN.", "HSE06": 0.09, "DD-r²SCAN": 0.45, "HISS": 0.42, "r²SCAN": -0.52}], "agreement": {"margin": 0.03, "all methods": {"on_each_member's_sign": {"agree": 0, "disagree": 2}, "on_each_pair's_order": {"agree": 1, "disagree": 0}}, "DD-r²SCAN against HSE06": {"on_each_member's_sign": {"agree": 2, "disagree": 0}, "on_each_pair's_order": {"agree": 1, "disagree": 0}, "mean_difference": 0.335, "mean_absolute_difference_as_percent_of_the_mean_size": 108.1, "mean_absolute_difference_in_changes_between_members_as_percent_of_their_mean_size": 11.4}, "HISS against HSE06": {"on_each_member's_sign": {"agree": 2, "disagree": 0}, "on_each_pair's_order": {"agree": 1, "disagree": 0}, "mean_difference": 0.32, "mean_absolute_difference_as_percent_of_the_mean_size": 103.2, "mean_absolute_difference_in_changes_between_members_as_percent_of_their_mean_size": 4.5}, "r²SCAN against HSE06": {"on_each_member's_sign": {"agree": 0, "disagree": 2}, "on_each_pair's_order": {"agree": 1, "disagree": 0}, "mean_difference": -0.64, "mean_absolute_difference_as_percent_of_the_mean_size": 206.5, "mean_absolute_difference_in_changes_between_members_as_percent_of_their_mean_size": 13.6}}}, {"quantity": "the mean of the two charges' relaxation energies, in eV", "methods_and_checks": ["DFT, in supercells of 120 to 224 sites, with the screened hybrid HSE06, r²SCAN with 1/ε∞ of exact exchange (DD-r²SCAN), the middle-range hybrid HISS and plain r²SCAN. Each has its own band edges and its own curves, along the line between the two charges' minima. A small v is a vacancy. These missed their lab check: 20 in HSE06, mostly in GaN, were too large by 0.17 eV on average (53% of their mean), as an offset and not a factor, though changes within a host were good to 28%."], "members": [{"member": "Sb_N in wurtzite AlN", "note": "+4 is never the stable charge. Its own record has further notes.", "HSE06": 1.22, "DD-r²SCAN": 1.26, "HISS": 1.38, "r²SCAN": 1.0}, {"member": "Sb_N in β-Si₃N₄", "note": "It lies on site 2 of N's 2 kinds (3 Si at a mean 1.74 Å in the crystal). Its own record has further notes. In Sb_N(+4), Sb has left its site. In Sb_N(+3), Sb has left its site.", "HSE06": 0.87, "DD-r²SCAN": 0.91, "HISS": 0.97, "r²SCAN": 0.77}], "agreement": {"margin": 0.03, "all methods": {"on_each_member's_sign": {"agree": 2, "disagree": 0}, "on_each_pair's_order": {"agree": 1, "disagree": 0}}, "DD-r²SCAN against HSE06": {"on_each_member's_sign": {"agree": 2, "disagree": 0}, "on_each_pair's_order": {"agree": 1, "disagree": 0}, "mean_difference": 0.04, "mean_absolute_difference_as_percent_of_the_mean_size": 3.8, "mean_absolute_difference_in_changes_between_members_as_percent_of_their_mean_size": 0.0}, "HISS against HSE06": {"on_each_member's_sign": {"agree": 2, "disagree": 0}, "on_each_pair's_order": {"agree": 1, "disagree": 0}, "mean_difference": 0.13, "mean_absolute_difference_as_percent_of_the_mean_size": 12.4, "mean_absolute_difference_in_changes_between_members_as_percent_of_their_mean_size": 17.1}, "r²SCAN against HSE06": {"on_each_member's_sign": {"agree": 2, "disagree": 0}, "on_each_pair's_order": {"agree": 1, "disagree": 0}, "mean_difference": -0.16, "mean_absolute_difference_as_percent_of_the_mean_size": 15.3, "mean_absolute_difference_in_changes_between_members_as_percent_of_their_mean_size": 34.3}}}, {"quantity": "the classical barrier to capturing a hole, in eV, where the level is in the gap and the curves give one under 2.5", "methods_and_checks": ["DFT, in supercells of 120 to 224 sites, with the screened hybrid HSE06, r²SCAN with 1/ε∞ of exact exchange (DD-r²SCAN), the middle-range hybrid HISS and plain r²SCAN. Each has its own band edges and its own curves, along the line between the two charges' minima. A small v is a vacancy. These missed their lab check: half of 16 in HSE06 were 0.12 to 2.3 eV where the measured activation energy is under 0.09, so a high one doesn't show that the real capture is slow."], "members": [{"member": "Sb_N in wurtzite AlN", "note": "+4 is never the stable charge. Its own record has further notes.", "HSE06": 0.06, "DD-r²SCAN": 0.0, "HISS": 0.02}, {"member": "Sb_N in β-Si₃N₄", "note": "It lies on site 2 of N's 2 kinds (3 Si at a mean 1.74 Å in the crystal). Its own record has further notes. In Sb_N(+4), Sb has left its site. In Sb_N(+3), Sb has left its site.", "DD-r²SCAN": 0.06, "HISS": 0.08}]}]}